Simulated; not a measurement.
{"formula": "AgInP2Se6", "space_group": "P-31c", "property": "Seebeck coefficient against doping and temperature", "of": {"carriers": "electrons"}, "method": {"name": "Boltzmann equation at a constant relaxation time, on HSE06's bands with spin–orbit coupling, as our own script fitted them to its levels and r²SCAN's", "program": "The DFT code and BoltzTraP2 26.3.1", "known_error": "In our tests on 16 doped crystals with gaps under 1 eV in r²SCAN, it missed 66 measured coefficients by 20 μV/K in the median, and nine in ten by under 70. Our checks add no k-points between the lines that a note describes, so a value can occasionally be off by several times what they show, above all where many bands cross near an edge, as in a supercell."}, "notes": ["Each mass is that of one parabolic band with as many electrons and the same conductivity or Seebeck coefficient.", "The values without an axis are for grains of all orientations side by side.", "While one sign of carrier conducts, the coefficient depends on how the relaxation time changes with energy, and not on its length. The second set of values has scattering in proportion to the density of states, which in doped crystals missed measurements by more, nearly always falling short, and sometimes had the wrong sign.", "Doping only moves the Fermi level in the static crystal's bands, which is crude at 10²¹ per cm³. Phonon drag and polarons are left out, and whether the crystal can be so doped or so heated isn't calculated.", "The remaining notes are on the crystal's structure and ground state.", "r²SCAN+rVV10 puts Cu's and Ag's filled d levels too high, so such a compound's gap is typically 0.6 to 1.1 eV too narrow, and can close."], "caution": "Some of these results are doubtful; see the notes after them.", "structure": {"cell": {"a": 6.492, "c": 13.416}, "sites": [["Ag", "2c", "1/3", "2/3", 0.25], ["In", "2a", 0, 0, 0.25], ["P", "4f", "1/3", "2/3", 0.6656], ["Se", "12i", 0.0159, 0.3373, 0.6183]], "relaxed_in": "r²SCAN+rVV10", "starting_structure": "a measured one from the Crystallography Open Database"}, "values": {"net_doping_per_cm3": [1e+18, 1e+19, 1e+20, 1e+21], "seebeck_coefficient_microvolt_per_K": {"300 K": [-297, -124, -34, null], "600 K": [-388, -200, -69, null], "900 K": [-447, -255, -108, null]}, "seebeck_coefficient_with_scattering_by_density_of_states_microvolt_per_K": {"300 K": [-251, -85, -11, null], "600 K": [-335, -149, -21, null], "900 K": [-385, -193, -36, null]}, "seebeck_coefficient_by_axis_microvolt_per_K": {"a": {"300 K": [-297, -123, -33, null], "600 K": [-387, -199, -68, null], "900 K": [-446, -254, -106, null]}, "c": {"300 K": [-298, -125, -35, null], "600 K": [-391, -203, -74, null], "900 K": [-452, -260, -115, null]}}, "conductivity_over_relaxation_time_1e18_per_ohm_m_s": {"300 K": [0.13, 1.2, 9.5, null], "600 K": [0.12, 1.2, 9.2, null], "900 K": [0.11, 1.1, 8.5, null]}, "conductivity_over_relaxation_time_by_axis_1e18_per_ohm_m_s": {"a": {"300 K": [0.15, 1.4, 11, null], "600 K": [0.14, 1.3, 10, null], "900 K": [0.12, 1.2, 9.5, null]}, "c": {"300 K": [0.091, 0.88, 7.0, null], "600 K": [0.086, 0.84, 7.0, null], "900 K": [0.079, 0.78, 6.5, null]}}, "undoped_seebeck_coefficient_microvolt_per_K": {"900 K": -645}, "undoped_seebeck_coefficient_with_scattering_by_density_of_states_microvolt_per_K": {"900 K": -759}, "undoped_seebeck_coefficient_by_axis_microvolt_per_K": {"a": {"900 K": -619}, "c": {"900 K": -729}}, "undoped_conductivity_over_relaxation_time_1e18_per_ohm_m_s": {"900 K": 0.0015}, "undoped_conductivity_over_relaxation_time_by_axis_1e18_per_ohm_m_s": {"a": {"900 K": 0.0017}, "c": {"900 K": 0.001}}, "undoped_carriers_of_each_sign_per_cm3": {"900 K": 1.2e+16}, "fermi_level_above_the_conduction_band_bottom_eV": {"300 K": [-0.02, 0.07, 0.31, null], "600 K": [-0.1, 0.04, 0.3, null], "900 K": [-0.21, -0.02, 0.27, null]}, "conductivity_mass_in_electron_masses": {"300 K": [0.22, 0.23, 0.3, null], "600 K": [0.24, 0.24, 0.31, null], "900 K": [0.26, 0.27, 0.33, null]}, "seebeck_mass_in_electron_masses": {"300 K": [0.21, 0.22, 0.24, null], "600 K": [0.22, 0.22, 0.26, null], "900 K": [0.23, 0.24, 0.28, null]}, "highest_power_factor_over_relaxation_time_1e10_W_per_m_K2_s": {"300 K": 1.9, "600 K": 6.5, "900 K": 12}, "doping_at_that_power_factor_per_cm3": {"300 K": 9e+18, "600 K": 3e+20, "900 K": 4e+20}, "seebeck_coefficient_at_that_power_factor_microvolt_per_K": {"300 K": -133, "600 K": -57, "900 K": -76}, "with_a_coefficient_of_at_least_100_microvolt_per_K": {"highest_power_factor_over_relaxation_time_1e10_W_per_m_K2_s": {"600 K": 5.1, "900 K": 10}, "doping_at_that_power_factor_per_cm3": {"600 K": 2e+19, "900 K": 1e+20}, "seebeck_coefficient_at_that_power_factor_microvolt_per_K": {"600 K": -138, "900 K": -100}}, "gap_of_these_bands_eV": 1.42}, "ground_state": {"method": "r²SCAN+rVV10", "program": "dft", "energy_above_hull_meV_per_atom": 0, "magnetic_order": "none"}, "notes_on_the_results": {"notes": ["The bands are r²SCAN's, corrected by a fit to HSE06's own levels at 34 k-points. Near the edges the fit misses a point that is left out of it by about 2 meV, on average.", "The bands have a gap of 1.42 eV, against a gap of 0.93 eV in r²SCAN with spin–orbit coupling.", "The sums count the calculated bands' states within 1.2 eV of the band edges, with BoltzTraP2's limit on the Fermi function's argument (fd._FD_XMAX) set to 60. For the second set, our script finds the mean squared velocity at each energy in bins of 0.005 meV, on up to eight randomly shifted k-meshes.", "BoltzTraP2 interpolated the bands from 109 k-points that symmetry leaves distinct, and misses further points near the edges by about 4 meV. The crystal's lattice planes lie up to 13.4 Å apart, so each k-point near a band edge was put on a line of 12 across the zone, at right angles to those planes. As a check, the sums were repeated with lines of half as many, and with a Fourier series that is smoother from one line to the next, each time with other random shifts. That changes the given tables of Seebeck coefficients and conductivities by 4% or less, with a coefficient's size taken as at least 86 μV/K and at most 500.", "The undoped values hang on the gap, and the coefficient above all on the assumption that electrons and holes have the same relaxation time. At 900 K they hold only for a perfect crystal, since a real one's defects can outnumber so few carriers. At 300 and 600 K so few carriers cross the gap that they aren't given.", "A null Seebeck coefficient at one doping is where the Fermi level would lie over 0.5 eV beyond the gap, which wasn't calculated.", "The highest power factor is sought among the dopings of 10¹⁷ to 10²¹ per cm³ that give the coefficient the carriers' own sign, and leave the Fermi level within 0.5 eV of the gap. At 600 and 900 K it is still rising at one of those limits. At 600 and 900 K its coefficient is under 100 μV/K in size, so the carriers' own conduction of heat would leave a poor thermoelectric."]}, "run_times": {"this_property": ["r²SCAN single point, 2 runs (20 atoms): 15 s (32 k-points) and 25 s (108 k-points) on 4 vCPUs (AMD EPYC).", "r²SCAN single point with band energies, 5 runs (20 atoms, 75 k-points): from 8 s (bands at 15 k-points) to 16 s (bands at 55 k-points) on 16 vCPUs (AMD EPYC), summing to 51 s.", "r²SCAN+SOC single point with band energies, 7 runs (20 atoms, 48 k-points): from 20 s (bands at 4 k-points) to 85 s (bands at 55 k-points) on 16 vCPUs, summing to 5.3 min.", "Gaussian-process model of a hybrid's correction to the bands, 3 runs: 1 s each on 4 vCPUs (AMD EPYC), summing to 3 s.", "HSE06+SOC single point with band energies, 5 runs (20 atoms, 12 k-points, bands at 6 k-points, light settings): 1.9 to 3.2 min each on 32 vCPUs (AMD EPYC), summing to 13 min.", "BoltzTraP2, band interpolation and Boltzmann transport, 3 runs (20 atoms, 12 bands): from 13 s to 16 s (both of those: 109 irreducible k-points) on 4 vCPUs (AMD EPYC), summing to 45 s.", "Together these used 8.8 vCPU-hours."]}}